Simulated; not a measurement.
{"formula": "KYCl4", "space_group": "P2/c", "property": "spin–orbit splittings at the band edges", "method": {"name": "r²SCAN with spin–orbit coupling", "program": "dft", "known_error": "In our tests on 11 semiconductors with no atom heavier than tellurium, r²SCAN's split-off energies were typically 5% under the measured ones (in Carrier and Wei, arXiv:cond-mat/0403409), while its gaps are usually too narrow, and its spin splittings have had only one test against measurement (Sakano et al., arXiv:1205.3005)."}, "notes": ["The bands, and so the gap, were made self-consistent with spin–orbit coupling, with no atom moved.", "The crystal has an inversion, which with time reversal keeps every level twofold, so no band's spins are split.", "Coordinates of k are in the reciprocal axes of the conventional cell.", "The remaining notes are on the crystal's structure and ground state.", "The gap of a halide in r²SCAN+rVV10 is typically 25 to 35% too narrow, by our tests."], "caution": "The crystal's structure or ground state is in some doubt; see the notes after the results.", "values": {"r²SCAN_gap_without_the_coupling_eV": 5.27, "r²SCAN_gap_with_the_coupling_eV": 5.27, "valence_top_at": "Γ", "conduction_bottom_at": "zone-boundary point k = (0, 0.5, 0)", "valence_spin_splitting_meV": 0, "valence_spin_splitting_coefficient_α_eV_Å": 0, "conduction_spin_splitting_meV": 0, "conduction_spin_splitting_coefficient_α_eV_Å": 0}, "structure": {"cell": {"a": 7.017, "b": 7.224, "c": 7.06, "beta": 98.89}, "sites": [["K", "2e", 0, 0.2224, 0.25], ["Y", "2f", 0.5, 0.6726, 0.25], ["Cl", "4g", 0.2602, 0.0847, 0.6063], ["Cl", "4g", 0.2761, 0.427, 0.009]], "relaxed_in": "r²SCAN+rVV10", "starting_structure": "a calculated one, made by putting other elements into a structure from the Materials Project or the Crystallography Open Database and relaxing it with the learned potential PET-OMat"}, "ground_state": {"method": "r²SCAN+rVV10", "program": "dft", "energy_above_hull_meV_per_atom": 47, "magnetic_order": "none"}, "notes_on_the_results": {"notes": ["Without the coupling, neither edge is a threefold level that lies clear of the other bands, so no split-off energy is given.", "The remaining notes are on the crystal's structure and ground state.", "The crystal's relaxation moved far from the starting structure.", "Another structure of this formula, one built by analogy with a form of NaYCl₄, in space group P-1, lies 31 meV per atom below the crystal."]}, "run_times": {"this_property": ["r²SCAN single point, 2 runs (12 atoms): 13 s (36 k-points) and 24 s (120 k-points) on 4 vCPUs (Intel Xeon).", "r²SCAN single point with band energies (12 atoms, 36 k-points, bands at 89 k-points): 14 s on 16 vCPUs (Intel Xeon).", "r²SCAN single point with band energies, 2 runs (12 atoms, 36 k-points): 13 s (bands at 11 k-points) and 22 s (bands at 30 k-points) on 4 vCPUs (Intel Xeon).", "r²SCAN+SOC single point with band energies (12 atoms, 36 k-points, with a search for the band edges over many further k-points): 14 s on 16 vCPUs (Intel Xeon).", "Together these used 12 vCPU-minutes."]}}